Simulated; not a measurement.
{"material": "amorphous Sn₅₄Zn₂₉Al₁₇ oxide", "family": "amorphous oxide semiconductors", "design": {"base": "Sn", "second": "Al", "second_percent": 17, "third": "Zn", "third_percent": 29, "fourth": null, "fourth_percent": 0}, "nominal_atomic_percent": {"Al": 6.48, "O": 61.9, "Sn": 20.57, "Zn": 11.05}, "method": "One cell of this glass, which learned potentials quenched from the melt and DFT then relaxed. One cell's values scatter about the glass's. Springs kept the hot anions from pairing. So fast a quench leaves more disorder than a real glass has, and the composition may really crystallise or unmix. VASP then calculated the cells in r²SCAN+rVV10 at one k-point, without spin. A cell counts as relaxed if no force is over 0.15 eV/Å. A learned potential proposes how the ions follow a strain or a field, and directions in which it slides are pinned. That can leave one cell's modulus a fifth too high. The moduli are Voigt's averages, an upper bound. Neighbours are counted within 1.32 times the cation's usual distance to its three nearest anions, and their means are over the cations. The mean bond length averages each kind of bond's median. The formation energy is from the elements' crystals and molecules, whose runs had their own cutoff and k-meshes, with no correction. The electrons' responses are plain r²SCAN's. The spectrum is of independent electrons on a finer mesh, with the empty bands raised by HSE06's shift. Tauc's line is fitted where α is 30,000 to 200,000 per cm, and no gap is given where it ends well below the cells' lowest transitions. The index is at 633 nm, from ε∞ in a finite field, with that spectrum's dispersion.", "check_against_measurements": {"summary": "Against measurements on dense films and bulk glasses of oxides and oxynitrides, this method's mean error, and its root-mean-square error in a change, were: density 1% low and 5% (45 cases); Young's modulus 18% low and 21% (29 cases); index 1% high and 3% (34 cases); dielectric constant κ 3% low and 37% (76 cases); Tauc gap 13% low and 23% (31 cases, and 1 with no value). Over amorphous materials of all sorts, they were 1% high and 2% for 50 bond lengths, and 1% high and 13% for 53 coordination numbers. No formation energy or thermal conductivity was compared.", "properties": {"density": {"bar": "met", "least_change_taken_as_resolved": "12%"}, "Young's modulus": {"bar": "missed, with an error in a change of 21% (23% among films), against a bar of 11% and 64% for predicting no change", "least_change_taken_as_resolved": "26%"}, "refractive index": {"bar": "missed, with an error in a change of 4.1% among films, against a bar of 3.5% and 19% for predicting no change", "least_change_taken_as_resolved": "7%"}, "dielectric constant κ": {"bar": "missed, with an error in a change of 37% (45% among films), against a bar of 15% and 90% for predicting no change", "least_change_taken_as_resolved": "57%"}, "mean bond length": {"bar": "missed, with an error in a change of 2.7% among films, against a bar of 2% and 22% for predicting no change", "least_change_taken_as_resolved": "4%"}, "mean coordination number": {"bar": "missed, with an error in a change of 13% (15% among films), against a bar of 10% and 69% for predicting no change", "least_change_taken_as_resolved": "17%"}}}, "atoms_in_the_cell": {"Al": 6, "O": 62, "Sn": 21, "Zn": 11}, "density_g_per_cm3": 6.068, "youngs_modulus_gpa": 136.74, "mean_coordination": 5.5, "mean_bond_length_angstrom": 2.027, "formation_energy_ev_per_atom": -1.918, "bulk_modulus_gpa": 120.336, "shear_modulus_gpa": 52.166, "failures": [], "structure_from_the_learned_potential": {"cubic_cell_side_angstrom": 10.63, "positions_angstrom": {"Al": [[5.015, 8.406, 4.11], [6.769, 3.079, 8.529], [2.147, 2.294, 1.661], [3.023, 5.371, 8.474], [3.043, 7.54, 6.684], [1.112, 7.944, 1.606]], "O": [[10.612, 5.136, 2.839], [7.015, 10.465, 8.6], [2.471, 7.247, 8.511], [3.841, 1.583, 2.237], [6.32, 7.31, 4.264], [4.555, 5.086, 9.337], [4.452, 10.323, 10.534], [3.53, 2.524, 4.988], [2.519, 6.64, 2.095], [2.788, 3.46, 7.989], [1.76, 0.647, 1.164], [0.215, 8.981, 8.911], [1.155, 2.319, 3.238], [4.766, 4.882, 4.217], [9.098, 10.308, 10.276], [7.322, 7.934, 9.621], [8.433, 2.773, 7.618], [7.96, 8.253, 1.738], [3.547, 7.686, 4.82], [1.415, 1.541, 6.308], [1.273, 7.301, 5.945], [2.45, 9.482, 6.433], [5.276, 2.411, 9.38], [0.693, 3.338, 0.951], [9.41, 2.582, 4.593], [8.362, 4.897, 5.899], [4.45, 0.745, 7.154], [9.453, 6.823, 8.092], [5.671, 3.422, 1.525], [3.441, 5.724, 6.797], [4.568, 8.531, 7.619], [0.688, 7.771, 3.344], [0.162, 10.102, 5.259], [6.145, 6.318, 7.065], [0.442, 4.127, 7.378], [4.819, 7.573, 10.259], [2.281, 10.495, 8.924], [4.888, 8.765, 2.341], [2.747, 2.473, 10.338], [9.236, 1.481, 1.824], [0.266, 1.44, 9.18], [6.083, 3.33, 6.81], [5.264, 9.958, 4.929], [1.708, 4.846, 4.735], [7.599, 8.712, 6.682], [3.104, 3.973, 1.815], [1.944, 5.048, 9.872], [9.483, 10.513, 7.435], [2.77, 10.167, 3.639], [0.008, 9.384, 1.49], [2.324, 8.854, 0.547], [6.625, 5.926, 0.493], [7.289, 0.752, 5.903], [6.781, 0.419, 1.457], [8.395, 4.001, 1.874], [7.625, 2.284, 10.042], [6.535, 2.382, 3.801], [0.336, 6.781, 0.504], [9.854, 4.437, 9.684], [9.252, 7.306, 4.926], [7.353, 4.76, 8.925], [8.341, 10.207, 3.695]], "Sn": [[9.169, 4.801, 7.811], [4.639, 3.108, 3.363], [2.061, 3.469, 6.119], [3.485, 10.252, 1.711], [8.732, 10.062, 1.759], [5.938, 10.087, 6.941], [7.396, 2.338, 1.433], [6.243, 7.817, 1.051], [7.674, 2.745, 5.659], [3.528, 8.86, 9.386], [1.652, 8.877, 4.654], [10.037, 3.173, 2.71], [7.529, 6.856, 5.713], [6.134, 6.393, 9.083], [0.888, 10.457, 7.347], [8.673, 8.953, 8.597], [1.409, 5.233, 1.26], [4.338, 3.638, 0.081], [0.638, 10.367, 10.439], [0.187, 6.199, 4.585], [0.957, 3.324, 9.362]], "Zn": [[0.502, 7.006, 9.166], [8.375, 5.062, 0.235], [8.814, 9.918, 5.519], [3.247, 5.959, 3.781], [0.346, 1.271, 4.619], [8.899, 1.268, 8.889], [5.083, 4.854, 6.169], [6.152, 0.562, 10.148], [3.545, 0.581, 5.426], [6.654, 0.384, 3.966], [3.587, 1.573, 8.63]]}}, "structure_relaxed_by_dft": {"cubic_cell_side_angstrom": 10.611, "positions_angstrom": {"Al": [[4.996, 8.388, 4.1], [6.757, 3.081, 8.517], [2.148, 2.295, 1.659], [3.011, 5.366, 8.456], [3.032, 7.522, 6.673], [1.107, 7.933, 1.606]], "O": [[10.59, 5.13, 2.836], [7.005, 10.453, 8.589], [2.475, 7.23, 8.494], [3.833, 1.581, 2.243], [6.313, 7.298, 4.222], [4.544, 5.09, 9.314], [4.439, 10.316, 10.514], [3.536, 2.544, 4.983], [2.526, 6.639, 2.084], [2.774, 3.456, 7.983], [1.756, 0.651, 1.163], [0.22, 8.957, 8.902], [1.159, 2.314, 3.238], [4.785, 4.89, 4.188], [9.077, 10.284, 10.258], [7.314, 7.917, 9.609], [8.418, 2.772, 7.604], [7.962, 8.227, 1.719], [3.541, 7.665, 4.821], [1.429, 1.527, 6.296], [1.256, 7.277, 5.94], [2.446, 9.438, 6.439], [5.265, 2.416, 9.356], [0.689, 3.335, 0.953], [9.403, 2.582, 4.588], [8.368, 4.901, 5.868], [4.437, 0.744, 7.134], [9.439, 6.814, 8.077], [5.66, 3.412, 1.515], [3.424, 5.702, 6.776], [4.576, 8.507, 7.616], [0.69, 7.749, 3.34], [0.169, 10.075, 5.243], [6.132, 6.303, 7.037], [0.437, 4.121, 7.355], [4.808, 7.565, 10.25], [2.275, 10.477, 8.911], [4.875, 8.749, 2.337], [2.743, 2.475, 10.334], [9.23, 1.481, 1.81], [0.264, 1.437, 9.167], [6.08, 3.321, 6.794], [5.254, 9.933, 4.92], [1.696, 4.84, 4.725], [7.573, 8.687, 6.674], [3.099, 3.972, 1.817], [1.93, 5.047, 9.852], [9.471, 10.486, 7.418], [2.771, 10.141, 3.638], [0.01, 9.371, 1.497], [2.317, 8.84, 0.544], [6.6, 5.903, 0.506], [7.28, 0.744, 5.894], [6.762, 0.411, 1.468], [8.375, 4.003, 1.886], [7.608, 2.293, 10.036], [6.534, 2.379, 3.783], [0.325, 6.767, 0.51], [9.834, 4.42, 9.666], [9.234, 7.335, 4.927], [7.335, 4.765, 8.901], [8.344, 10.2, 3.686]], "Sn": [[9.15, 4.798, 7.792], [4.637, 3.113, 3.35], [2.054, 3.465, 6.107], [3.477, 10.238, 1.711], [8.718, 10.043, 1.756], [5.927, 10.071, 6.928], [7.382, 2.334, 1.445], [6.232, 7.785, 1.069], [7.663, 2.725, 5.645], [3.524, 8.848, 9.37], [1.653, 8.851, 4.649], [10.022, 3.169, 2.701], [7.509, 6.843, 5.683], [6.117, 6.398, 9.059], [0.891, 10.434, 7.333], [8.659, 8.936, 8.579], [1.41, 5.23, 1.262], [4.333, 3.644, 0.073], [0.633, 10.347, 10.423], [0.163, 6.188, 4.585], [0.954, 3.315, 9.352]], "Zn": [[0.504, 6.984, 9.157], [8.36, 5.051, 0.239], [8.81, 9.854, 5.501], [3.234, 5.94, 3.778], [0.337, 1.255, 4.6], [8.877, 1.266, 8.881], [5.07, 4.835, 6.147], [6.137, 0.567, 10.133], [3.525, 0.595, 5.403], [6.64, 0.374, 3.957], [3.575, 1.557, 8.621]]}}, "run_times": ["melt and quench on the learned potential PET-MAD-S 1.6 (with VASP's single points, to correct its pressure), 6 runs (97 to 102 atoms): 2,014 to 5,495 s each on 16 vCPUs (AMD EPYC, Intel Xeon).", "r²SCAN+rVV10 relaxation in VASP, 6 runs (97 to 102 atoms): 504 to 1,003 s each on 16 vCPUs (AMD EPYC, Intel Xeon).", "r²SCAN response to a field in VASP, 4 runs (97 to 102 atoms): 1,417 to 3,346 s each on 16 vCPUs (AMD EPYC, Intel Xeon).", "r²SCAN+rVV10 force constants in VASP, 4 runs (97 to 102 atoms): 672 to 2,939 s each on 16 vCPUs (AMD EPYC, Intel Xeon).", "r²SCAN+rVV10 elastic constants in VASP, 5 runs (97 to 102 atoms): 1,646 to 2,923 s each on 16 vCPUs (AMD EPYC, Intel Xeon).", "HSE06 levels in VASP, 4 runs (97 to 102 atoms): 160 to 302 s each on 16 vCPUs (AMD EPYC, Intel Xeon).", "r²SCAN optical spectrum in VASP, 4 runs (97 to 102 atoms): 898 to 1,969 s each on 16 vCPUs (AMD EPYC, Intel Xeon).", "r²SCAN+rVV10 elastic constants in VASP, with no result: 2,236 s on 16 vCPUs (AMD EPYC)."]}